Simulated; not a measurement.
{"formula": "InGaN2", "space_group": "Pmc2_1", "property": "point defect", "of": {"defect": "interstitial H"}, "method": {"name": "HSE06 supercell at one k-point, with the atoms held where r²SCAN left them after a search in PBEsol, and corrected for its size", "program": "VASP 6.6.1, with our DFT code for the band gap and the permittivities, and pydefect 0.10.1 for the correction", "known_error": "Hydrogen's levels were 0.09 eV from measured ones on average in eight semiconductors."}, "notes": ["Charges from +1 to −1 were calculated, in a supercell of 64 atoms whose images lie 10.4 Å apart. There, at one mean-value k-point, away from Γ, VASP relaxed twelve defect structures with PBEsol, and then, with r²SCAN, the best at each charge that the defect held. A relaxation stops, often at its first step in the second functional, once it is predicted to gain under 4 meV more in the first or 8 meV in the second, and that gain is counted. One that runs out of steps may have up to 50 meV left. The size correction (after Kumagai and Oba) uses a static permittivity of 11.2 to 12.4 by axis.", "Only its likeliest places were calculated, so a lower one may have been missed. Only the nearest neighbours are listed, so longer bonds may be left out.", "A shallow level's depth isn't the hybrid's own, since the model takes its mass and permittivity from the study in r²SCAN."], "caution": "Some of these results are doubtful; see the notes after them.", "structure": {"cell": {"a": 3.344, "b": 5.855, "c": 5.452}, "sites": [["In", "2a", 0, 0.1736, 0], ["Ga", "2b", 0.5, 0.3394, 0.499], ["N", "2a", 0, 0.1838, 0.6014], ["N", "2b", 0.5, 0.3573, 0.1423]], "relaxed_in": "r²SCAN", "starting_structure": "an ordered model of a disordered alloy, made by putting other elements into a structure from the Materials Project or the Crystallography Open Database and relaxing it with the learned potential PET-OMat"}, "values": {"host_band_gap_eV": 1.59, "stable_charges": [1, 0], "transition_levels": [{"charges": "+1/0", "above_valence_band_eV": 1.57, "below_conduction_band_eV": 0.01, "kind": "shallow donor"}]}, "ground_state": {"method": "r²SCAN", "program": "our DFT code", "energy_above_hull_meV_per_atom": 33, "magnetic_order": "none"}, "notes_on_the_results": {"notes": ["VASP then ran HSE06 on two of the defect's structures and on the perfect cell, with the atoms held. Those are the states that were stable in r²SCAN or might become so, and the hybrid hasn't tested any other charge. The valence-band top is the perfect cell's highest level, moved by r²SCAN's step from its k-point to the true top, and the gap of 1.6 eV is HSE06's by our DFT code.", "As the Fermi level rises through the gap, the defect's charge goes from +1 to 0. (+1/0) is shallow: no deeper state of its electron was found, and a hydrogen-like model with a calculated band mass of 0.12 free-electron masses binds it by roughly 0.012 eV. No negative state was found to be stable in the gap.", "Counting from the valence-band top, the study from r²SCAN's energies, in the same gap, has (+1/0) shallow, about 0.012 eV from the conduction-band bottom by a hydrogen-like model.", "At a charge of +1, it has 1 N at 1.04 Å.", "In HSE06 some of the charge is in a band at a charge of 0, so that state is left out.", "These further numbers aren't settled. A state at a charge of 0 isn't counted, since some of the charge is in a band. If it is counted, then by HSE06's own states, at +1 and 0, (+1/0) lies 0.86 eV inside the conduction band. The energy of so spread an electron depends on the cell. At its one k-point, the perfect crystal's lowest empty level lies 1.21 eV above the conduction-band bottom, and the electron gains up to 0.15 eV by exchange with itself.", "The remaining notes are on the crystal's structure and ground state.", "At its size, the gap in r²SCAN is typically 20 to 40% too narrow, by our tests, and can be under half the real one."]}, "run_times": {"this_property": ["Our DFT code, r²SCAN single point (8 atoms, 90 k-points): 5 s on 4 vCPUs (AMD EPYC).", "Our DFT code, HSE06 single point (8 atoms, 160 k-points): 19 s on 16 vCPUs (AMD EPYC).", "Our DFT code, r²SCAN single point with band energies (8 atoms, 250 k-points, bands at 4 k-points): 8 s on 4 vCPUs (AMD EPYC).", "Our DFT code, r²SCAN DFPT Γ-point phonons, permittivity and Born charges with their ground state (8 atoms, 224 k-points, further k-points of its own for the field's response): 33 s on 16 vCPUs (AMD EPYC).", "pydefect, finite-size charge corrections, 13 runs: 2 to 3 s each on 4 vCPUs (AMD EPYC), summing to 36 s.", "Its runs, timed or not, include those on the perfect crystal, and the semilocal search for the defect's structures."]}}